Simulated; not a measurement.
{"formula": "Ni4Cu5", "space_group": "I4/mmm", "property": "Bader charges", "method": {"name": "r²SCAN, with Bader's analysis of the density", "program": "our DFT code", "known_error": "In our tests on over 100 crystals, our DFT code's and VASP's mean charges of an element differed by 0.01 e in the median, and by about 0.3 e at most, in perchlorates, where our DFT code's match a calculation with all the electrons."}, "notes": ["A Bader charge is not an oxidation state: in a salt it's usually smaller, and in an alloy it also counts how the atoms share the space.", "Our own script averages the atoms' charges, and gives any maximum of the density on a bond between two like atoms of a non-metal or metalloid to those atoms.", "Electrons between the atoms, as in an electride, count as an atom's unless the density has a maximum there."], "caution": "The crystal's structure or ground state is in some doubt; see the notes after the results.", "values": {"mean_charges_e": {"Ni": -0.03, "Cu": 0.02}, "mean_basin_volumes_Å3": {"Ni": 11.0, "Cu": 11.0}}, "structure": {"cell": {"a": 7.461, "c": 3.551}, "sites": [["Ni", "8i", 0.3397, 0, 0], ["Cu", "2a", 0, 0, 0], ["Cu", "8h", 0.3325, 0.3325, 0]], "relaxed_in": "r²SCAN", "starting_structure": "a calculated one from the Alexandria database"}, "ground_state": {"method": "r²SCAN", "program": "our DFT code", "energy_above_hull_meV_per_atom": 44, "magnetic_order": "antiferromagnetic"}, "notes_on_the_results": {"notes": ["The remaining notes are on the crystal's structure and ground state.", "DFT often gives a metal weak moments that the real one lacks, so this one's may not be real.", "In its magnetic order, a distortion strains the crystal by up to 0.3%, which is averaged out in the structure that is given."]}, "run_times": {"this_property": ["Our DFT code, r²SCAN single point with Bader charges (18 atoms, 648 k-points, spin-polarised): 1.9 min on 16 vCPUs (AMD EPYC)."]}}